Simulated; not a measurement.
{"material": "amorphous Zr₇₅Ti₁₈Si₇", "nominal_atomic_percent": {"Si": 7.0, "Ti": 18.0, "Zr": 75.0}, "how_its_cells_were_made": "The learned potential PET-MAD-S 1.6 cooled 6 melts of about 100 atoms (starting temperature 2200 to 2500 K) at 25 to 76 K/ps, with its pressure corrected to DFT's, to 45% of their starting temperature, and then to 300 K in a few ps. VASP, in r²SCAN at one k-point, without spin, then relaxed each glass's atoms and volume at 0 K. So fast a quench leaves more disorder than a real glass has, and the composition may really crystallise or unmix.", "cell": "Number 1 of 6. One cell's values scatter about the glass's.", "atoms_in_the_cell": {"Si": 7, "Ti": 18, "Zr": 75}, "structure": {"method": "A learned potential's quench, relaxed in r²SCAN by VASP.", "cubic_cell_side_angstrom": 12.916, "positions_angstrom": {"Si": [[9.81, 10.65, 5.6], [10.73, 7.29, 9.55], [6.75, 7.47, 11.56], [12.71, 4.49, 4.11], [8.5, 4.5, 7.45], [5.2, 7.3, 6.32], [11.91, 2.64, 0.79]], "Ti": [[1.6, 3.11, 0.01], [1.98, 3.35, 5.44], [7.13, 0.36, 9.44], [10.8, 2.91, 3.16], [9.05, 7.1, 7.6], [8.28, 12.39, 6.87], [0.48, 6.51, 9.76], [7.27, 10.66, 8.85], [12.8, 0.87, 11.97], [6.72, 0.92, 4.39], [9.0, 11.87, 1.47], [7.55, 6.25, 5.49], [9.86, 8.1, 5.01], [7.72, 8.02, 3.15], [7.96, 6.62, 0.64], [4.56, 6.74, 10.5], [2.57, 11.3, 10.16], [7.78, 11.63, 11.8]], "Zr": [[2.26, 1.36, 10.59], [9.59, 1.99, 7.08], [11.06, 4.73, 8.54], [1.39, 9.25, 8.15], [3.12, 6.42, 8.02], [0.68, 0.1, 4.49], [4.6, 2.22, 0.37], [11.07, 10.45, 3.06], [1.35, 10.69, 2.88], [3.44, 3.22, 8.07], [4.82, 12.66, 11.52], [12.19, 3.99, 11.4], [2.36, 0.29, 0.86], [6.27, 4.68, 11.96], [4.34, 9.43, 7.97], [3.05, 4.49, 10.85], [7.34, 1.65, 12.25], [6.07, 12.51, 1.39], [8.35, 1.77, 2.08], [10.08, 1.01, 12.36], [11.74, 1.6, 9.21], [9.7, 12.26, 9.67], [6.99, 9.53, 0.78], [2.51, 8.06, 2.37], [12.31, 5.2, 1.52], [5.69, 11.74, 6.07], [4.32, 12.72, 8.49], [3.56, 1.14, 5.72], [4.3, 2.68, 3.35], [12.72, 11.66, 9.56], [1.33, 0.65, 7.66], [1.12, 2.5, 2.75], [12.57, 7.41, 3.86], [11.02, 6.62, 12.12], [2.49, 8.6, 11.03], [12.66, 10.04, 5.53], [5.51, 2.46, 10.03], [6.44, 2.16, 7.11], [3.79, 4.81, 0.98], [8.51, 5.78, 10.28], [4.83, 7.42, 0.52], [12.25, 2.48, 5.96], [1.41, 6.3, 12.64], [7.38, 9.21, 6.12], [7.72, 11.01, 3.75], [2.6, 11.23, 6.08], [11.96, 0.1, 1.79], [0.78, 5.63, 6.35], [10.52, 5.22, 5.57], [9.47, 5.62, 2.92], [7.99, 3.43, 4.72], [9.9, 8.42, 1.37], [0.88, 3.69, 8.88], [9.96, 0.28, 4.39], [3.76, 10.37, 0.72], [11.96, 7.59, 7.16], [4.6, 4.64, 5.64], [2.24, 5.36, 3.42], [3.97, 12.36, 3.4], [2.61, 8.11, 5.45], [5.42, 9.75, 10.95], [8.92, 8.91, 11.01], [12.8, 8.62, 0.91], [9.42, 4.04, 0.14], [5.03, 9.52, 3.8], [5.98, 5.08, 8.3], [11.48, 12.46, 6.91], [8.72, 2.83, 9.82], [6.69, 4.37, 2.03], [10.89, 10.95, 12.54], [0.94, 11.12, 12.63], [12.43, 9.06, 10.71], [6.61, 7.87, 8.8], [5.24, 6.62, 3.55], [10.15, 9.75, 8.16]]}}, "density": {"method": "The volume that VASP's r²SCAN gave after the learned potential's quench.", "known_error": "Against 31 measured amorphous metals it was 3% high on average, and its root-mean-square error in a change was 9%.", "g_per_cm3": 6.09}, "resistivity": {"method": "Calculated by the Kubo–Greenwood formula, in r²SCAN without spin, by our plane-wave PAW DFT code, at 500 eV on a shifted 3×3×3 mesh. The formula's delta function is broadened to a half-width of 0.1 eV at 1/e of its height. The conductivity is averaged over the axes. The structure is VASP's relaxed one, with no thermal motion, so the temperature enters only by the Fermi function. Spin–orbit coupling, localisation beyond the cell, and a real sample's impurities, voids and surfaces are left out.", "known_error": "It narrowly missed our bar on 93 measured amorphous metals with under 40% of Mn, Fe and Co. It was about 10% low on average, and the root-mean-square error of the logarithm was 26% (32% among films), against 53% for one constant. By a split made afterwards, the 71 that are based on transition metals give 21% against 28%, with 83% of clearly different pairs in the right order, where our bar is 85%. All ten that measure over 300 µΩ cm came out at 0.4 to 0.7 of that. Only one of the 93 held nitrogen, and none was a boride or phosphide of an early transition metal.", "at_300_k_microohm_cm": 165.0, "at_other_broadenings_microohm_cm": {"0.05 eV": 166.0, "0.2 eV": 160.0, "0.4 eV": 151.0}, "notes_on_the_results": {"cautions": ["Among the checked alloys that were calculated at 100 to 200 µΩ cm, one constant did as well as this method (22%), so a small difference from another such alloy may not be real."]}}, "density_of_states": {"method": "Our sums over the same levels, in r²SCAN without spin, by our plane-wave PAW DFT code, each broadened by exp(−x²/s²) with s = 0.15 eV, and counting both spins.", "known_error": "It wasn't checked against measurements. A measured Sommerfeld coefficient is larger than the bare one, by the electrons' coupling to vibrations and spins.", "at_the_fermi_level_per_ev_and_atom": 1.2}, "run_times": ["r²SCAN ground state and Kubo–Greenwood sums in our DFT code (100 atoms): 454 s on 16 vCPUs (AMD EPYC)."]}